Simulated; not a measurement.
{"formula": "RhCuAuZn", "space_group": "Pmmm", "property": "relaxed structure and formation energy", "method": {"name": "r²SCAN", "program": "dft", "known_error": "On alloys and other crystals with few anions or none in our tests, it missed measured formation enthalpies by 0.05 eV per atom and volumes by 1.5% on average. Its competing phases and elements may have used any of our builds. Put on one zero, their energies agreed within 0.13 meV per atom in nine of ten, but about one magnetic run in fifty ended in another state."}, "notes": ["A learned potential took the relaxation's first steps, and DFT finished it. No distortion of lower symmetry was looked for, except any that an order of spins or orbitals brings, so the crystal may be unstable against one.", "The values with spin–orbit coupling rest on a further run, with no atom moved. All the others leave it out.", "The hull is built from a list of measured and predicted phases of these elements, in the same method. Most of those were relaxed by a learned potential and then loosely by DFT, which in a few left the potential's cell as it was.", "In our tests the cohesive energies of 22 transition metals missed by 0.4 eV per atom on average, and a compound carries its elements' errors in proportion.", "The states at the Fermi level are averaged over about 0.1 eV.", "The formation energy is relative to fcc Rh, fcc Cu, fcc Au and hcp Zn.", "Our list of phases has no other structure of this formula, so none was compared."], "values": {"formation_energy_eV_per_atom": -0.209, "energy_above_hull_meV_per_atom": 37, "cohesive_energy_eV_per_atom": 3.77, "band_gap_eV": 0.0, "states_at_fermi_level_per_eV_per_atom": 0.55, "unenhanced_sommerfeld_coefficient_mJ_per_K2_per_mol_of_atoms": 1.29, "density_g_per_cm3": 12.76, "volume_Å3_per_atom": 13.95, "magnetic_order": "none", "formation_energy_with_spin_orbit_eV_per_atom": -0.218, "band_gap_with_spin_orbit_eV": 0.0, "states_at_fermi_level_with_spin_orbit_per_eV_per_atom": 0.55, "dimensions_of_bonding": 3, "is_polar": false, "nearest_neighbours_Å": {"Cu–Au": 2.62, "Rh–Zn": 2.62}, "neighbours": {"Rh": "4 Zn at 2.62 Å, 4 Cu at 2.69 Å and 4 Au at 2.83 Å [cuboctahedron]", "Cu": "4 Au at 2.62 Å, 4 Rh at 2.69 Å and 4 Zn at 2.83 Å [cuboctahedron]", "Au": "4 Cu at 2.62 Å, 4 Zn at 2.69 Å and 4 Rh at 2.83 Å [cuboctahedron]", "Zn": "4 Rh at 2.62 Å, 4 Au at 2.69 Å and 4 Cu at 2.83 Å [cuboctahedron]"}, "shortest_distances_of_other_pairs_Å": {"Rh–Rh": 3.49, "Cu–Cu": 3.49, "Au–Au": 3.49, "Zn–Zn": 3.49}, "lowest_mixture_of_other_formulas": [{"formula": "Rh5AuZn6", "space_group": "Immm", "share_of_atoms": 0.5, "formation_energy_eV_per_atom": -0.444, "structure_is_from": "Alexandria"}, {"formula": "CuAu", "space_group": "P4/mmm", "share_of_atoms": 0.375, "formation_energy_eV_per_atom": -0.055, "structure_is_from": "the Materials Project"}, {"formula": "Cu3Au", "space_group": "Pm-3m", "share_of_atoms": 0.083, "formation_energy_eV_per_atom": -0.041, "structure_is_from": "the Materials Project"}, {"formula": "Rh", "share_of_atoms": 0.042}], "energy_above_that_mixture_meV_per_atom": 37}, "structure": {"cell": {"a": 3.489, "b": 3.906, "c": 4.095}, "sites": [["Rh", "1a", 0, 0, 0], ["Cu", "1d", 0.5, 0, 0.5], ["Au", "1g", 0, 0.5, 0.5], ["Zn", "1f", 0.5, 0.5, 0]], "relaxed_in": "r²SCAN", "before_relaxation": {"source": "a calculated one from the Alexandria database", "space_group": "Pmmm", "cell": {"a": 3.542, "b": 3.954, "c": 4.149}, "sites": [["Rh", "1a", 0, 0, 0], ["Cu", "1d", 0.5, 0, 0.5], ["Au", "1g", 0, 0.5, 0.5], ["Zn", "1f", 0.5, 0.5, 0]]}}, "notes_on_the_results": {"notes": ["No lower state came from starting with parallel or opposed spins."]}, "run_times": {"relaxation_and_ground_state": ["The learned potential PET-MAD, first guess at the structure, which DFT may not use (4 atoms): 11 s on 4 vCPUs (AMD EPYC).", "r²SCAN single point, 13 runs: from 6 s (4 atoms, 560 k-points, light settings) to 20 s (8 atoms, 320 k-points, spin-polarised, light settings) on 4 vCPUs (AMD EPYC), summing to 2.4 min.", "r²SCAN relaxation (4 atoms, 672 k-points, 6 steps): 16 s on 4 vCPUs (AMD EPYC).", "r²SCAN relaxation (4 atoms, 3,696 k-points, 7 steps): 17 s on 16 vCPUs (AMD EPYC).", "r²SCAN single point with band energies (4 atoms, 784 k-points, bands at 608 k-points): 19 s on 4 vCPUs (AMD EPYC).", "r²SCAN single point with density of states (4 atoms, 2,662 k-points): 33 s on 4 vCPUs (AMD EPYC).", "r²SCAN+SOC single point with density of states (4 atoms, 2,662 k-points): 23 s on 16 vCPUs (AMD EPYC).", "Together these used 25 vCPU-minutes."]}}